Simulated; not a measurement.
{"material": "amorphous Si₆₀La₂₆Al₁₄ oxide", "nominal_atomic_percent": {"Al": 5.0, "La": 9.29, "O": 64.29, "Si": 21.43}, "how_its_cells_were_made": "The learned potential PET-MAD-S 1.6 cooled 6 melts of about 98 atoms (starting temperature 3900 to 4300 K) at 85 to 95 K/ps, with its pressure corrected to DFT's, to 45% of their starting temperature, and then to 300 K in a few ps. VASP, in r²SCAN+rVV10 without spin, then relaxed each glass's atoms and volume at 0 K. Springs kept the hot anions from pairing. So fast a quench leaves more disorder than a real glass has, and the composition may really crystallise or unmix.", "cell": "Number 6 of 6. One cell's values scatter about the glass's.", "atoms_in_the_cell": {"Al": 5, "La": 9, "O": 63, "Si": 21}, "structure": {"method": "A learned potential's quench, last relaxed in r²SCAN+rVV10 by our DFT code.", "cubic_cell_side_angstrom": 11.227, "positions_angstrom": {"Al": [[1.05, 2.67, 5.92], [9.09, 4.07, 9.5], [0.01, 4.85, 0.13], [0.6, 7.14, 9.01], [1.58, 10.47, 3.9]], "La": [[5.28, 4.52, 2.22], [9.14, 0.51, 4.39], [5.33, 0.29, 4.39], [2.31, 5.79, 4.9], [2.13, 4.1, 8.69], [2.65, 10.21, 10.92], [5.63, 7.85, 10.96], [6.2, 2.13, 7.73], [10.17, 5.52, 6.35]], "O": [[7.45, 3.08, 1.15], [7.72, 10.91, 0.17], [8.67, 1.07, 7.54], [7.21, 10.65, 6.18], [6.08, 6.76, 2.04], [4.43, 2.16, 3.31], [4.47, 1.0, 6.53], [4.23, 7.64, 9.17], [8.66, 3.39, 6.32], [9.1, 9.76, 7.95], [10.06, 7.09, 3.58], [1.96, 2.08, 7.28], [0.86, 10.23, 1.06], [3.16, 10.22, 3.15], [7.39, 7.77, 4.22], [5.96, 3.89, 6.04], [7.49, 3.28, 9.61], [0.2, 5.7, 1.64], [7.91, 5.3, 5.18], [8.72, 5.44, 8.44], [4.07, 2.3, 8.65], [0.64, 9.03, 3.71], [7.3, 7.44, 9.52], [11.18, 4.86, 4.18], [5.43, 4.11, 11.21], [10.71, 1.82, 6.04], [2.75, 11.04, 8.15], [2.04, 2.56, 4.55], [7.13, 3.71, 3.53], [0.54, 7.15, 5.56], [5.24, 10.21, 10.7], [2.07, 10.82, 5.55], [11.17, 1.46, 0.9], [6.11, 5.55, 8.02], [3.73, 8.52, 1.17], [9.25, 2.28, 3.07], [9.08, 4.9, 2.46], [10.15, 3.14, 8.39], [6.03, 1.54, 10.65], [3.19, 4.41, 3.12], [0.41, 5.71, 9.89], [6.91, 11.08, 8.84], [7.75, 7.24, 6.83], [9.96, 8.94, 5.58], [1.71, 8.46, 9.44], [7.11, 1.89, 5.21], [0.88, 4.29, 6.62], [2.21, 1.18, 10.71], [2.87, 8.73, 7.04], [10.53, 7.61, 7.94], [9.67, 4.23, 11.07], [5.35, 9.03, 3.23], [7.55, 8.87, 1.76], [0.44, 9.93, 7.38], [2.0, 6.49, 8.03], [2.22, 2.25, 1.9], [5.55, 6.4, 5.57], [3.72, 4.91, 6.85], [0.33, 0.36, 3.32], [1.24, 3.58, 11.06], [7.27, 11.19, 2.92], [9.58, 10.7, 1.98], [3.22, 7.48, 3.65]], "Si": [[6.44, 11.21, 10.43], [2.01, 10.12, 6.98], [6.61, 8.06, 2.84], [7.37, 3.56, 5.18], [2.87, 7.82, 8.4], [6.61, 3.05, 10.96], [3.31, 1.28, 7.64], [10.49, 5.6, 2.93], [10.33, 9.03, 7.2], [5.25, 5.23, 6.68], [11.13, 0.07, 1.75], [2.92, 2.79, 3.24], [3.74, 8.72, 2.78], [7.15, 6.72, 5.41], [7.48, 6.47, 8.29], [8.0, 10.45, 1.69], [7.94, 10.79, 7.57], [9.62, 2.32, 7.13], [1.41, 2.11, 0.5], [10.95, 8.07, 4.52], [8.39, 3.45, 2.44]]}}, "density": {"method": "The volume that VASP's r²SCAN+rVV10 gave after the learned potential's quench.", "known_error": "It was 4% from the measured density (root mean square) in 45 oxide glasses and dense films.", "g_per_cm3": 3.5}, "thermal_conductivity": {"method": "Calculated by the harmonic theory of Allen and Feldman, in r²SCAN+rVV10 without spin, by our plane-wave PAW DFT code. That relaxed the cell's atoms again at its volume, to 0.003 eV/Å, and found its force constants by perturbation theory, at 500 eV and Γ. They were interpolated to 4×4×4 wavevectors, with the long-ranged forces of the Born charges. A mode's diffusivity sums its couplings to the others by the heat flux, and we gave that sum's delta function a Gaussian's standard deviation of 1.4 meV, which is four spacings of the lower half of the modes. The modes have Bose–Einstein statistics, and the structure is frozen at every temperature. Anharmonicity, the long free paths of sound waves, any electrons' heat and a film's interfaces are left out.", "known_error": "It usually reads low, and it failed its check on films. For about 55 bulk oxide glasses at room temperature, it gave a median 0.8 of the measured value, and 0.65 to 1.1 for eight in ten. About a quarter of those were measured as diffusivities, which we multiplied by our own heat capacities. For 19 oxide and nitride films the median was 0.8 too, but that range was 0.5 to 1.6, and it predicted the changes between one laboratory's films no better than assuming none. In–Zn and In–Ga–Zn oxides read 0.45 to 0.75, and no oxide of Hf or Zr could be checked. Other temperatures are nearly unchecked, and the cold values can be much lower still, as Si₃N₄'s was at 100 K.", "at_300_k_w_per_m_k": 0.644, "along_x_y_and_z_at_300_k_w_per_m_k": [0.611, 0.643, 0.678], "by_temperature_w_per_m_k": {"100 K": 0.343, "150 K": 0.459, "200 K": 0.54, "250 K": 0.599, "300 K": 0.644, "400 K": 0.706, "500 K": 0.744, "600 K": 0.769}}, "dielectric_response": {"method": "Perturbation theory in r²SCAN+rVV10 by our DFT code, on a shifted 2×2×2 mesh, with the ions' part from the harmonic modes at Γ. One soft mode can dominate that part in a cell.", "known_error": "These weren't themselves checked against measurements. In 356 oxide cells both constants were a median 2% above those of a method in VASP, whose static constant erred by about 25% against measured oxides. That one was 1.6 to 1.8 times too high for five of nine films with much La or Zr, and only 0.4 to 0.6 of the four highest measured constants, those of Nb₂O₅, SrTa₂O₆, LaLuO₃ and a bismuth borate.", "electronic_dielectric_constant": 2.73, "static_dielectric_constant": 8.59, "mean_born_charges_e": {"Al": 2.67, "La": 3.88, "O": -1.84, "Si": 3.21}}, "run_times": ["r²SCAN+rVV10 relaxation, perturbation theory with a field and Allen–Feldman sums in our DFT code (98 atoms): 519 s on 16 vCPUs (AMD EPYC)."]}